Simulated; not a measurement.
{"formula": "La3Al", "space_group": "P6_3/mmc", "property": "optical response and colour of a metal", "method": {"name": "r²SCAN", "program": "dft", "known_error": "In our tests on 21 metals, its reflectance near 633 nm missed the measured one by 4 percentage points in the median, but by 19 to 28 in copper, TiN and AuAl₂, and in an earlier test by 38 in VN."}, "notes": ["The spectrum is that of independent particles, without local fields or spin–orbit coupling. The free electrons' damping isn't calculated, but taken as 0.1 eV. The transitions between bands are smeared by 0.1 eV, and their lifetimes, which would smooth peaks and dips, are left out.", "A reflectance is a flat surface's at normal incidence, and the colour is that of its mirror reflection in daylight. They and ε are means over polarisations. The film is free-standing and has that mean ε, and the sunlight is AM1.5G. The sphere is far smaller than the wavelength, and a value for a range is a mean over photon energy.", "r²SCAN misplaces the f levels of La, so the transitions from or to them are unreliable.", "The lowest plasmon is taken as the first energy at which ε₁ rises through zero with an ε₂ under 2, or under 5 if that zero is sharp. The strongest peak of energy loss can lie far higher. Over 8 eV ε₁ often grazes zero, so the plasmon can be many eV wide, and another zero could have counted. Its energy hasn't been tested against measurement."], "caution": "The crystal's structure or ground state is in some doubt; see the notes after the results.", "values": {"unscreened_plasma_energy_of_free_electrons_eV": 3.5, "least_unscreened_plasma_energy_over_polarisations_eV": 2.89, "polarisation_of_plasmon_and_onset": "across c", "lowest_plasmon_eV": 10.81, "interband_onset_eV": null, "reflectance_percent": {"450 nm": 63, "550 nm": 65, "633 nm": 66, "650 nm": 66}, "permittivity_at_633_nm": {"ε1": -10, "ε2": 29}, "interband_ε2": {"0.5 eV": 60, "0.75 eV": 43, "1 eV": 37, "1.25 eV": 37, "1.5 eV": 41, "2 eV": 27, "3 eV": 13, "5 eV": 6.0}, "plasmonic_quality_−ε1/ε2_at_633_nm": 0.35, "colour_CIELAB": {"L*": 85, "a*": 0, "b*": 2, "C*": 2}, "sunlight_absorbed_by_an_opaque_piece_percent": 35, "daylight_through_a_10_nm_film_percent": 18, "width_of_hyperbolic_range_eV": 0.0, "absorption_of_a_small_sphere_in_water_um2_per_um3": {"400 to 700 nm": 14, "700 to 1350 nm": 3.7}, "mean_interband_ε2_from_800_to_2500_nm": 41}, "structure": {"cell": {"a": 7.25, "c": 5.439}, "sites": [["La", "6h", 0.8175, 0.635, 0.25], ["Al", "2c", "1/3", "2/3", 0.25]], "relaxed_in": "r²SCAN", "starting_structure": "a calculated one from the Materials Project"}, "ground_state": {"method": "r²SCAN", "program": "dft", "energy_above_hull_meV_per_atom": 0, "magnetic_order": null}, "notes_on_the_results": {"notes": ["The DFT code found the electrons' ground state again for the spectrum, with its own PAW datasets, at the structure that an earlier build had relaxed. The spectrum's ε₁ includes, at each photon energy, the part from the empty bands above those that are summed, and from the atoms' cores where their datasets allow that.", "The free electrons' plasma energy is 3.50 eV (3.8 across c and 2.9 along c). The plasmon is given for light polarised across c, where the crystal conducts best. That polarisation's ε₁ first rises through zero at 0.95 eV, but with an ε₂ of 37 that is too damped to count as a plasmon. The lowest zero that is sharp, or has little loss, is the plasmon at 10.81 eV.", "For light polarised across c, the ε₂ of the transitions between bands is already over 1 at 0.3 eV, the lowest energy that is looked at, so no onset is given. A clear window, in which it stays under 1 just above the plasmon, is looked for only where the plasmon lies under 5 eV.", "The absorption of a small sphere of it in water has no strong, clear peak between 0.5 and 5 eV, but rises to 92 μm² per μm³ by 5 eV. The sphere's plasmon needs ε₁ near −3.5 and a small ε₂.", "From 1.48 eV to 1.66 eV, ε₁ is negative for one polarisation and positive for another, and that is the widest of several such stretches. But to count as hyperbolic it has to be larger in size than ε₂ in both, and no such range is 0.05 eV wide. Within that stretch it comes nearest at 1.54 eV, where ε is −4.7 + 41i across c and 4.8 + 40i along c.", "The remaining notes are on the crystal's structure and ground state.", "Learned potentials relaxed some other structures of this formula and put them higher, and DFT didn't calculate them, so one may still be lower."]}, "run_times": {"this_property": ["r²SCAN single point with independent-particle optics (8 atoms, 288 k-points, 141 empty bands, k·p interpolation between the k-points): 63 s on 16 vCPUs (Intel Xeon)."]}}